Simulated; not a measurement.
{"formula": "Tl2AgCrCl6", "space_group": "C2/m", "property": "effective masses", "method": {"name": "r²SCAN+U+rVV10 without spin–orbit coupling or phonons, as the bare bands' conductivity masses, averaged over each edge's carriers at 300 K", "program": "The DFT code and BoltzTraP2 26.3.1", "known_error": "We have no test on magnets, whose masses depend strongly on the functional and the U."}, "notes": ["A carrier's mass is the harmonic mean over directions.", "The distance to the next band is the least at one k-point, among the states within 0.1 eV of the edge.", "The masses are averaged over magnetic domains.", "Spin–orbit coupling on its heavy atoms can change the masses markedly.", "The moments are held in their order, which a real crystal may have lost at 300 K. Another order, even of nearly the same energy, can halve or double a heavy mass.", "These masses can depend strongly on the U, and with the same U two codes differed by a quarter in one of our tests. Real carriers in such a crystal may hop as small polarons, which are left out.", "The remaining notes are on the crystal's structure and ground state.", "In our tests on five chlorides and bromides, the gap in r²SCAN with a U was up to 1.5 eV too narrow.", "r²SCAN+U+rVV10 can choose the wrong magnetic order, or give one to a crystal that really has none."], "values": {"electron_mass_mₑ": 1.1, "electron_masses_by_direction_mₑ": {"at 5° from c": 0.87, "at 5° from the normal to the bc plane": 1.0, "along b": 1.5}, "electron_density_of_states_mass_mₑ": 1.7, "effective_density_of_conduction_states_at_300_K_per_cm3": 5.7e+19, "distance_to_the_next_conduction_band_of_its_spin_eV": 0.45, "hole_mass_mₑ": 1.6, "hole_masses_by_direction_mₑ": {"at 4° from the normal to the bc plane": 0.98, "at 4° from c": 2.0, "along b": 2.6}, "hole_density_of_states_mass_mₑ": 3.4, "effective_density_of_valence_states_at_300_K_per_cm3": 1.6e+20, "distance_to_the_next_valence_band_of_its_spin_eV": 0.0}, "structure": {"cell": {"a": 12.111, "b": 6.96, "c": 7.17, "beta": 125.73}, "sites": [["Tl", "4i", 0.25, 0, 0.7472], ["Ag", "2a", 0, 0, 0], ["Cr", "2d", 0, 0.5, 0.5], ["Cl", "4i", 0.2642, 0, 0.2083], ["Cl", "8j", 0.0302, 0.2614, 0.2996]], "relaxed_in": "r²SCAN+U+rVV10 (U = 1 eV on Cr)", "starting_structure": "a calculated one from the Open Quantum Materials Database"}, "ground_state": {"method": "r²SCAN+U+rVV10", "program": "dft", "energy_above_hull_meV_per_atom": 4, "magnetic_order": "antiferromagnetic"}, "notes_on_the_results": {"notes": ["The magnetic cell is twice as large as the crystal's primitive cell. That folds the bands, so the next band can be the same one, brought from another wavevector."]}, "run_times": {"this_property": ["r²SCAN+U+rVV10 single point with band energies, 6 runs (20 atoms, 108 k-points, spin-polarised): from 31 s (bands at 67 k-points) to 2.3 min (bands at 291 k-points) on 16 vCPUs, summing to 8.3 min.", "BoltzTraP2, band interpolation and Boltzmann transport (20 atoms, 16 bands, 653 irreducible k-points): 32 s on 4 vCPUs (Intel Xeon).", "Together these used 2.2 vCPU-hours."]}}